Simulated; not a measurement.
{"subject": "Diffusion of N along the Σ27 (115)[1-10] symmetric tilt boundary of Cu (fcc)", "series": ["Solutes and the host's own atoms diffusing along the Σ27 (115)[1-10] symmetric tilt boundary of Cu (fcc), in which the moving element changes", "Diffusion of N along grain boundaries of Cu (fcc), in which the boundary changes", "Diffusion of N along the Σ27 (115)[1-10] symmetric tilt boundary of metals, in which the host changes"], "method": "Plane-wave PAW r²SCAN, at a cutoff of 510 eV, with no spin–orbit coupling, zero-point energy, tunnelling or entropy. The periodic cell has 216 sites and one defect, 7.6 Å from its images. Its size is fixed, as are the atoms at its second boundary, 12.5 Å away. The perfect crystal's cell has 108 sites, and meshes that are about as dense. A learned potential proposed the defect's forms and the hops between them, some of several atoms at once, within about 4.5 Å of the boundary. An optimiser of ours then relaxed on r²SCAN's forces the forms that might be lowest, and the forms and saddles of the lowest routes, aiming at 0.03 eV/Å, on 3 k-points and with a Gaussian smearing of 0.25 eV. Those runs had no spin. Hops in which atoms pass from site to site in a ring round the cell were left out. Each relaxed hop was traced from end to end, in steps that move no atom by more than about 1 Å, so a short one may have no points but its ends and its top. No frequencies were calculated. Each energy is a single point on 24 k-points, with a search for lower electronic states, extrapolated from a smearing of 0.15 eV. There the program solves a few k-points and interpolates to the rest, and the search's trials take a coarser mesh. The other methods are such single points on r²SCAN's deciding structures, on 24 k-points, scaled to their own volume of Cu: PBEsol (480 eV, lengths × 0.9964) and RPBE (480 eV, lengths × 1.0269). Lengths, charges and moments are r²SCAN's. A route is a chain of hops that carries N on without end, at least partly along the named direction, and its migration barrier is its highest point over that defect's lowest form. Each activation energy counts from the lowest state in its own cell, so where the boundary binds the mover it can have a higher one than the crystal and still carry more. An activation energy adds the cost of forming that defect from the lowest state of N in the same cell, with the host's atoms taken from or given to the perfect crystal. N was made to travel only as an interstitial.", "known_errors": "In random cases without a gap, a second search, twice as hard and on another potential, changed the easiest direction's value by 0.03 eV on average (2% of the mean value), and by over 0.1 eV in 4 of 32, and the other direction's by 0.02 eV on average (1% of the mean value), and by over 0.1 eV in 3 of 32. In tests, mostly of metals' grain boundaries, a new search in a cell of about twice the area changed the easiest direction's value by 0.15 eV on average (8% of the mean value), and by over 0.1 eV in 7 of 12, and the other direction's by 0.13 eV on average (6% of the mean value), and by over 0.1 eV in 3 of 11. One ordered boundary or interface at 0 K isn't a real one, which is more disordered and has many routes.", "lab_check": "This sort missed its lab check, of activation energies in metals. Differences between guests in one metal were off by 0.41 eV, or 148% of their measured size. Differences between metals' self-diffusion were off by 0.50 eV, or 54% of their measured size. Most guests' measurements are of the triple product, which includes segregation, and were compared with the route's top over the guest in the perfect crystal. The median of three of our higher-energy boundaries stood for a polycrystal. Each was taken in its easiest direction, though a real polycrystal needs the harder ones too.", "clean_boundary": {"method": "r²SCAN", "crystal": "fcc", "sigma": 27, "disorientation_deg": 31.59, "energy_J_m2": 0.767, "excess_volume_A": 0.1, "work_of_separation_J_m2": 3.08, "roomiest_hole_radius_A": 1.9, "roomiest_hole_radius_in_the_bulk_A": 1.79, "repeat_in_coincidence_cells": 2, "found_by": "A search of 4,129 trials on interatomic potentials, ranked by the learned PET-MAD, varied the grains' slide, the boundary's number of atoms and its repeat, at the crystal's composition. r²SCAN relaxed the lowest candidates, and this is the lowest of those that ended soundly, or the simplest that ties with it. Another form lies within 3% of its energy."}, "in_the_perfect_crystal": [{"defect": "N on a site", "searched": {"PET-MAD": {"starts": 5, "forms": 1}, "r²SCAN": {"forms": 1}}, "forms": [{"form": "A", "N": {"neighbours_A": {"Cu": [1.88, 1.89, 1.89, 1.89, 1.98]}, "next_atom_beyond_those_A": 3.03, "Voronoi_volume_A3": 9.6, "from_the_nearest_Cu_site_A": 1.63, "Bader_charge_e": -1.16}, "over_the_lowest_form_eV": {"r²SCAN": 0.0}}], "lowest_form_over_the_lowest_state_of_N_here_eV": {"r²SCAN": 0.8, "PBEsol": 0.87, "RPBE": 0.69}}, {"defect": "N as an interstitial", "searched": {"PET-MAD": {"starts": 23, "forms": 2, "paths": 8}, "r²SCAN": {"forms": 2, "paths": 1, "further_tops_looked_at": 3}}, "forms": [{"form": "A", "N": {"neighbours_A": {"Cu": [1.91, 1.91, 1.91, 1.91, 1.91, 1.92]}, "next_atom_beyond_those_A": 3.14, "Voronoi_volume_A3": 7.0, "Bader_charge_e": -1.26}, "over_the_lowest_form_eV": {"r²SCAN": 0.0}}, {"form": "B", "N": {"neighbours_A": {"Cu": [1.81, 1.81, 1.81, 1.82]}, "next_atom_beyond_those_A": 2.98, "Voronoi_volume_A3": 8.7, "Bader_charge_e": -1.09}, "over_the_lowest_form_eV": {"r²SCAN": 1.08}}], "lowest_form_over_the_lowest_state_of_N_here_eV": {"r²SCAN": 0.0, "PBEsol": 0.0, "RPBE": 0.0}, "main_hops": [{"hop": 1, "between_forms": ["A", "B"], "atoms_that_move_A": [["N", 1.55]], "N_at_the_top": {"neighbours_A": {"Cu": [1.81, 1.81, 1.81, 1.82]}, "next_atom_beyond_those_A": 2.98, "Voronoi_volume_A3": 8.7, "Bader_charge_e": -1.09}, "top": "Its higher end, as no barrier was found between the two.", "top_over_its_two_ends_eV": {"r²SCAN": [1.08, 0.0]}, "top_over_the_lowest_form_eV": {"r²SCAN": 1.08}}], "lowest_route_in_any_direction": {"hops_in_a_repeat": 2, "repeat_A": 2.53, "highest_hop": 1, "migration_barrier_eV": {"r²SCAN": 1.08, "PBEsol": 1.08, "RPBE": 0.86}}}], "at_the_boundary": [{"defect": "N on a site", "searched": {"PET-MAD": {"starts": 29, "forms": 12}, "r²SCAN": {"forms": 4}}, "forms": [{"form": "A", "N": {"height_A": 1.7, "neighbours_A": {"Cu": [1.93, 1.93, 1.93, 1.93, 1.93]}, "next_atom_beyond_those_A": 3.04, "Voronoi_volume_A3": 9.8, "from_the_nearest_Cu_site_A": 1.64, "Bader_charge_e": -1.16}, "over_the_lowest_form_eV": {"r²SCAN": 0.0}}, {"form": "B", "N": {"height_A": 2.54, "neighbours_A": {"Cu": [1.93, 1.98, 2.0, 2.01, 2.07, 2.16, 2.34]}, "next_atom_beyond_those_A": 2.78, "Voronoi_volume_A3": 9.1, "from_the_nearest_Cu_site_A": 1.75, "Bader_charge_e": -1.18}, "over_the_lowest_form_eV": {"r²SCAN": 0.06}}, {"form": "C", "N": {"height_A": 0.82, "neighbours_A": {"Cu": [1.89, 1.9, 1.9, 1.91, 1.95]}, "next_atom_beyond_those_A": 3.0, "Voronoi_volume_A3": 9.5, "from_the_nearest_Cu_site_A": 1.75, "Bader_charge_e": -1.16}, "over_the_lowest_form_eV": {"r²SCAN": 0.12}}], "lowest_form_over_the_lowest_state_of_N_here_eV": {"r²SCAN": 0.85, "PBEsol": 0.93, "RPBE": 0.72}}, {"defect": "N as an interstitial", "searched": {"PET-MAD": {"starts": 95, "forms": 25, "paths": 193}, "r²SCAN": {"forms": 6, "paths": 5, "further_tops_looked_at": 3}}, "forms": [{"form": "A", "N": {"height_A": 1.67, "neighbours_A": {"Cu": [1.92, 1.92, 1.96, 1.96, 1.99, 1.99]}, "next_atom_beyond_those_A": 3.09, "Voronoi_volume_A3": 7.6, "Bader_charge_e": -1.24}, "over_the_lowest_form_eV": {"r²SCAN": 0.0}}, {"form": "B", "N": {"height_A": 2.65, "neighbours_A": {"Cu": [1.97, 1.97, 1.97, 1.98, 2.03, 2.03]}, "next_atom_beyond_those_A": 2.33, "Voronoi_volume_A3": 7.3, "Bader_charge_e": -1.24}, "over_the_lowest_form_eV": {"r²SCAN": 0.33}}, {"form": "C", "N": {"height_A": 0.67, "neighbours_A": {"Cu": [1.88, 1.88, 1.95, 1.95, 1.96, 1.97]}, "next_atom_beyond_those_A": 3.05, "Voronoi_volume_A3": 7.3, "Bader_charge_e": -1.24}, "over_the_lowest_form_eV": {"r²SCAN": 0.44}}, {"form": "D", "N": {"height_A": 2.4, "neighbours_A": {"Cu": [1.91, 1.91, 1.91, 1.91, 1.92, 1.97]}, "next_atom_beyond_those_A": 3.09, "Voronoi_volume_A3": 7.2, "Bader_charge_e": -1.24}, "over_the_lowest_form_eV": {"r²SCAN": 0.49}}, {"form": "E", "N": {"height_A": 0.94, "neighbours_A": {"Cu": [1.89, 1.9, 1.92, 1.92, 1.94, 1.94]}, "next_atom_beyond_those_A": 3.05, "Voronoi_volume_A3": 7.1, "Bader_charge_e": -1.25}, "over_the_lowest_form_eV": {"r²SCAN": 0.55}}], "lowest_form_over_the_lowest_state_of_N_here_eV": {"r²SCAN": 0.0, "PBEsol": 0.0, "RPBE": 0.0}, "main_hops": [{"hop": 1, "between_forms": ["A", "A"], "atoms_that_move_A": [["N", 2.51]], "N_at_the_top": {"height_A": 1.61, "neighbours_A": {"Cu": [1.88, 1.88, 1.93, 1.98, 2.08]}, "next_atom_beyond_those_A": 2.38, "Voronoi_volume_A3": 8.0, "Bader_charge_e": -1.2}, "top_over_its_two_ends_eV": {"r²SCAN": [0.49, 0.49]}, "top_over_the_lowest_form_eV": {"r²SCAN": 0.49}}, {"hop": 2, "between_forms": ["C", "D"], "atoms_that_move_A": [["N", 1.87]], "N_at_the_top": {"height_A": 1.52, "neighbours_A": {"Cu": [1.85, 1.85, 1.93, 2.15, 2.19]}, "next_atom_beyond_those_A": 2.58, "Voronoi_volume_A3": 8.6, "Bader_charge_e": -1.14}, "top_over_its_two_ends_eV": {"r²SCAN": [0.7, 0.65]}, "top_over_the_lowest_form_eV": {"r²SCAN": 1.14}}, {"hop": 3, "between_forms": ["E", "B"], "atoms_that_move_A": [["N", 3.03]], "N_at_the_top": {"height_A": 1.78, "neighbours_A": {"Cu": [1.85, 1.85, 1.94, 2.02, 2.1]}, "next_atom_beyond_those_A": 2.46, "Voronoi_volume_A3": 8.4, "Bader_charge_e": -1.16}, "top_over_its_two_ends_eV": {"r²SCAN": [0.69, 0.91]}, "top_over_the_lowest_form_eV": {"r²SCAN": 1.24}}, {"hop": 4, "between_forms": ["E", "C"], "atoms_that_move_A": [["N", 2.42]], "N_at_the_top": {"height_A": 0.35, "neighbours_A": {"Cu": [1.87, 1.87, 1.98, 2.06, 2.2, 2.31]}, "next_atom_beyond_those_A": 2.62, "Voronoi_volume_A3": 8.2, "Bader_charge_e": -1.17}, "top_over_its_two_ends_eV": {"r²SCAN": [0.7, 0.81]}, "top_over_the_lowest_form_eV": {"r²SCAN": 1.25}}, {"hop": 5, "between_forms": ["D", "B"], "atoms_that_move_A": [["N", 2.41]], "N_at_the_top": {"height_A": 1.84, "neighbours_A": {"Cu": [1.82, 1.83, 1.91, 1.97, 2.21]}, "next_atom_beyond_those_A": 2.49, "Voronoi_volume_A3": 8.4, "Bader_charge_e": -1.17}, "top_over_its_two_ends_eV": {"r²SCAN": [1.0, 1.16]}, "top_over_the_lowest_form_eV": {"r²SCAN": 1.49}}], "lowest_route_along_[1-10]": {"hops_in_a_repeat": 1, "repeat_A": {"[1-10]": 2.53, "[55-2]": 0.0}, "highest_hop": 1, "migration_barrier_eV": {"r²SCAN": 0.49, "PBEsol": 0.49, "RPBE": 0.42}}, "lowest_route_along_[55-2]": {"hops_in_a_repeat": 8, "repeat_A": {"[1-10]": 5.06, "[55-2]": 13.14}, "highest_hop": 5, "migration_barrier_eV": {"r²SCAN": 1.49, "PBEsol": 1.52, "RPBE": 1.27}}}], "result": {"in the perfect crystal": {"carried_in_r²SCAN_by": "N as an interstitial", "activation_energy_eV": {"r²SCAN": 1.08, "PBEsol": 1.08, "RPBE": 0.86}}, "along [1-10]": {"carried_in_r²SCAN_by": "N as an interstitial", "activation_energy_eV": {"r²SCAN": 0.49, "PBEsol": 0.49, "RPBE": 0.42}}, "along [55-2]": {"carried_in_r²SCAN_by": "N as an interstitial", "activation_energy_eV": {"r²SCAN": 1.49, "PBEsol": 1.52, "RPBE": 1.27}}, "segregation_energy_eV_negative_if_bound": {"r²SCAN": -0.63, "PBEsol": -0.61, "RPBE": -0.49}, "easiest_top_over_the_lowest_state_in_the_perfect_crystal_eV": {"r²SCAN": -0.13, "PBEsol": -0.13, "RPBE": -0.07}, "easiest_direction_less_the_perfect_crystal_eV": {"r²SCAN": -0.59, "PBEsol": -0.59, "RPBE": -0.44}, "agreement": "The methods agree on the sign. In r²SCAN, PBEsol and RPBE the activation energy is lower along the boundary. They span 0.15 eV, or 25% of the largest.", "with_the_segregation_energy_counted": {"about": "That difference plus the segregation energy is the change in the activation energy of the flux of N, while it's dilute and in equilibrium with the perfect crystal. A strongly bound one soon fills its sites, and then gains less.", "easiest_direction_less_the_perfect_crystal_eV": {"r²SCAN": -1.21, "PBEsol": -1.21, "RPBE": -0.93}, "agreement": "The methods agree on the sign. In r²SCAN, PBEsol and RPBE that flux has a lower activation energy along the boundary. They span 0.28 eV, or 23% of the largest."}, "log10_rates": {"about": "The common logarithm of (kT/h) exp(−E/kT), per second, with that activation energy as E. The prefactor is assumed, and entropies and correlation are left out, so it may be off by a few powers of ten.", "at_100_C": {"easiest direction": {"r²SCAN": 6.3, "PBEsol": 6.3, "RPBE": 7.2, "spread": 0.9}, "perfect crystal": {"r²SCAN": -1.7, "PBEsol": -1.7, "RPBE": 1.3, "spread": 3.0}}, "at_400_C": {"easiest direction": {"r²SCAN": 9.5, "PBEsol": 9.5, "RPBE": 10.0, "spread": 0.5}, "perfect crystal": {"r²SCAN": 5.1, "PBEsol": 5.1, "RPBE": 6.7, "spread": 1.6}}}}, "structures": {"of": "N as an interstitial, at the boundary, relaxed in r²SCAN", "cell_A": [[7.5851, 0.0, 0.0], [0.0, 13.1378, 0.0], [0.0, 0.0, 24.9664]], "boundary_at_z_A": 12.48, "symbols": "Cu Cu Cu Cu Cu Cu Cu Cu Cu Cu Cu Cu Cu Cu Cu Cu Cu Cu Cu Cu Cu Cu Cu Cu Cu Cu Cu Cu Cu Cu Cu Cu Cu Cu Cu Cu Cu Cu Cu Cu Cu Cu Cu Cu Cu Cu Cu Cu Cu Cu Cu Cu Cu Cu Cu Cu Cu Cu Cu Cu Cu Cu Cu Cu Cu Cu Cu Cu Cu Cu Cu Cu Cu Cu Cu Cu Cu Cu Cu Cu Cu Cu Cu Cu Cu Cu Cu Cu Cu Cu Cu Cu Cu Cu Cu Cu Cu Cu Cu Cu Cu Cu Cu Cu Cu Cu Cu Cu Cu Cu Cu Cu Cu Cu Cu Cu Cu Cu Cu Cu Cu Cu Cu Cu Cu Cu Cu Cu Cu Cu Cu Cu Cu Cu Cu Cu Cu Cu Cu Cu Cu Cu Cu Cu Cu Cu Cu Cu Cu Cu Cu Cu Cu Cu Cu Cu Cu Cu Cu Cu Cu Cu Cu Cu Cu Cu Cu Cu Cu Cu Cu Cu Cu Cu Cu Cu Cu Cu Cu Cu Cu Cu Cu Cu Cu Cu Cu Cu Cu Cu Cu Cu Cu Cu Cu Cu Cu Cu Cu Cu Cu Cu Cu Cu Cu Cu Cu Cu Cu Cu Cu Cu Cu Cu Cu Cu N", "lowest_form_A": [[0.0, 7.56, 0.28], [1.26, 2.94, 0.72], [0.0, 10.71, 0.96], [1.26, 5.5, 1.0], [1.26, 12.79, 1.4], [1.26, 6.22, 23.57], [1.26, 12.07, 23.96], [0.0, 4.14, 24.01], [1.26, 9.51, 24.25], [0.0, 0.99, 24.68], [2.53, 7.56, 0.28], [3.79, 2.94, 0.72], [2.53, 10.71, 0.96], [3.79, 5.5, 1.0], [3.79, 12.79, 1.4], [3.79, 6.22, 23.57], [3.79, 12.07, 23.96], [2.53, 4.14, 24.01], [3.79, 9.51, 24.25], [2.53, 0.99, 24.68], [5.06, 7.56, 0.28], [6.32, 2.94, 0.72], [5.06, 10.71, 0.96], [6.32, 5.5, 1.0], [6.32, 12.79, 1.4], [6.32, 6.22, 23.57], [6.32, 12.07, 23.96], [5.06, 4.14, 24.01], [6.32, 9.51, 24.25], [5.06, 0.99, 24.68], [1.26, 8.72, 2.03], [0.0, 1.59, 2.28], [-0.0, 4.09, 2.63], [-0.01, 6.68, 3.0], [1.26, 10.97, 3.08], [1.27, 0.12, 3.81], [-0.01, 9.14, 4.17], [1.26, 2.54, 4.22], [1.26, 4.97, 4.59], [-0.0, 11.61, 5.15], [1.25, 7.33, 5.24], [-0.01, 0.89, 5.8], [1.26, 9.85, 6.24], [-0.01, 3.28, 6.22], [-0.02, 5.67, 6.65], [1.26, 12.35, 7.21], [-0.02, 8.08, 7.32], [1.25, 1.6, 7.85], [1.25, 4.03, 8.22], [-0.02, 10.54, 8.32], [1.25, 6.42, 8.65], [1.25, 8.68, 9.41], [-0.06, 13.04, 9.4], [-0.02, 2.51, 9.83], [-0.02, 4.98, 10.17], [1.25, 10.8, 10.5], [1.25, 6.86, 11.1], [1.25, 1.29, 11.63], [-0.02, 8.91, 11.58], [1.24, 3.7, 11.78], [-0.03, 12.18, 12.24], [-0.03, 5.59, 12.81], [1.25, 10.18, 13.21], [-0.02, 2.53, 13.5], [1.25, 7.64, 13.52], [1.25, 0.42, 13.94], [1.25, 4.5, 14.59], [-0.02, 11.59, 14.76], [-0.02, 9.08, 15.13], [-0.02, 6.52, 15.53], [1.25, 2.21, 15.62], [1.24, 13.04, 16.32], [-0.02, 4.03, 16.71], [1.25, 10.63, 16.72], [1.25, 8.2, 17.1], [-0.02, 1.53, 17.68], [1.26, 5.84, 17.74], [-0.02, 12.26, 18.31], [1.26, 3.29, 18.75], [-0.01, 9.88, 18.73], [-0.0, 7.49, 19.16], [1.25, 0.77, 19.75], [0.0, 5.07, 19.8], [1.26, 11.55, 20.37], [1.26, 9.12, 20.74], [-0.0, 2.58, 20.81], [1.27, 6.71, 21.15], [1.26, 4.41, 21.88], [-0.0, 0.11, 21.98], [-0.0, 10.66, 22.34], [0.0, 8.16, 22.68], [1.26, 2.15, 22.94], [3.79, 8.72, 2.03], [2.53, 1.59, 2.28], [2.53, 4.09, 2.63], [2.52, 6.68, 3.0], [3.79, 10.97, 3.08], [3.79, 0.12, 3.81], [2.53, 9.14, 4.17], [3.79, 2.54, 4.23], [3.79, 4.98, 4.59], [2.53, 11.61, 5.15], [3.78, 7.34, 5.24], [2.52, 0.89, 5.8], [3.79, 9.85, 6.24], [2.52, 3.28, 6.22], [2.52, 5.66, 6.65], [3.78, 12.36, 7.24], [2.51, 8.08, 7.32], [3.78, 1.59, 7.87], [3.78, 4.03, 8.22], [2.52, 10.54, 8.31], [3.77, 6.44, 8.66], [3.77, 8.72, 9.42], [2.57, 13.04, 9.4], [2.52, 2.51, 9.83], [2.51, 4.98, 10.17], [3.8, 10.94, 10.49], [3.78, 6.88, 11.1], [3.81, 1.14, 11.51], [2.52, 8.91, 11.58], [3.77, 3.65, 11.76], [2.54, 12.18, 12.24], [2.52, 5.59, 12.81], [3.77, 10.22, 13.19], [2.51, 2.53, 13.5], [3.78, 7.64, 13.52], [3.78, 0.42, 13.9], [3.78, 4.49, 14.59], [2.51, 11.58, 14.76], [2.52, 9.08, 15.13], [2.52, 6.52, 15.53], [3.78, 2.2, 15.61], [3.77, 13.04, 16.31], [2.52, 4.03, 16.71], [3.78, 10.64, 16.72], [3.78, 8.2, 17.1], [2.51, 1.53, 17.68], [3.79, 5.84, 17.74], [2.52, 12.26, 18.31], [3.78, 3.29, 18.76], [2.52, 9.88, 18.73], [2.53, 7.49, 19.16], [3.78, 0.77, 19.75], [2.53, 5.07, 19.8], [3.78, 11.55, 20.38], [3.79, 9.12, 20.73], [2.52, 2.58, 20.81], [3.8, 6.71, 21.15], [3.79, 4.41, 21.88], [2.52, 0.11, 21.98], [2.53, 10.66, 22.34], [2.53, 8.16, 22.68], [3.79, 2.15, 22.94], [6.32, 8.72, 2.03], [5.06, 1.59, 2.28], [5.06, 4.09, 2.63], [5.05, 6.68, 3.0], [6.32, 10.97, 3.08], [6.32, 0.12, 3.81], [5.05, 9.14, 4.17], [6.32, 2.54, 4.23], [6.31, 4.98, 4.59], [5.06, 11.62, 5.16], [6.31, 7.34, 5.24], [5.05, 0.89, 5.8], [6.31, 9.85, 6.24], [5.05, 3.27, 6.23], [5.04, 5.67, 6.66], [6.32, 12.36, 7.24], [5.04, 8.08, 7.33], [6.31, 1.59, 7.87], [6.3, 4.03, 8.22], [5.04, 10.56, 8.33], [6.3, 6.44, 8.66], [6.3, 8.72, 9.42], [5.05, 13.02, 9.49], [5.04, 2.48, 9.83], [5.04, 4.97, 10.17], [6.29, 10.94, 10.5], [6.3, 6.88, 11.1], [6.28, 1.14, 11.51], [5.04, 8.94, 11.57], [6.3, 3.65, 11.76], [5.05, 12.19, 12.22], [5.04, 5.57, 12.8], [6.3, 10.22, 13.19], [5.04, 2.51, 13.48], [6.3, 7.65, 13.52], [6.31, 0.42, 13.9], [6.3, 4.49, 14.59], [5.04, 11.59, 14.77], [5.04, 9.09, 15.12], [5.04, 6.51, 15.53], [6.3, 2.2, 15.61], [6.3, 13.04, 16.31], [5.04, 4.02, 16.71], [6.31, 10.64, 16.73], [6.31, 8.21, 17.1], [5.04, 1.53, 17.68], [6.32, 5.84, 17.74], [5.04, 12.26, 18.31], [6.31, 3.29, 18.76], [5.05, 9.88, 18.73], [5.06, 7.5, 19.16], [6.31, 0.77, 19.75], [5.06, 5.07, 19.8], [6.32, 11.55, 20.37], [6.32, 9.12, 20.73], [5.05, 2.58, 20.81], [6.32, 6.71, 21.15], [6.32, 4.41, 21.88], [5.05, 0.11, 21.98], [5.06, 10.66, 22.34], [5.06, 8.16, 22.68], [6.32, 2.15, 22.94], [1.26, 12.69, 10.81]], "top_of_the_easiest_route_A": [[0.0, 7.56, 0.28], [1.26, 2.94, 0.72], [0.0, 10.71, 0.96], [1.26, 5.5, 1.0], [1.26, 12.79, 1.4], [1.26, 6.22, 23.57], [1.26, 12.07, 23.96], [0.0, 4.14, 24.01], [1.26, 9.51, 24.25], [0.0, 0.99, 24.68], [2.53, 7.56, 0.28], [3.79, 2.94, 0.72], [2.53, 10.71, 0.96], [3.79, 5.5, 1.0], [3.79, 12.79, 1.4], [3.79, 6.22, 23.57], [3.79, 12.07, 23.96], [2.53, 4.14, 24.01], [3.79, 9.51, 24.25], [2.53, 0.99, 24.68], [5.06, 7.56, 0.28], [6.32, 2.94, 0.72], [5.06, 10.71, 0.96], [6.32, 5.5, 1.0], [6.32, 12.79, 1.4], [6.32, 6.22, 23.57], [6.32, 12.07, 23.96], [5.06, 4.14, 24.01], [6.32, 9.51, 24.25], [5.06, 0.99, 24.68], [1.26, 8.72, 2.02], [0.0, 1.6, 2.28], [-0.0, 4.1, 2.63], [-0.0, 6.69, 3.0], [1.26, 10.97, 3.07], [1.26, 0.14, 3.8], [-0.01, 9.14, 4.14], [1.26, 2.57, 4.22], [1.26, 5.01, 4.6], [-0.01, 11.63, 5.12], [1.25, 7.36, 5.24], [-0.01, 0.95, 5.77], [1.25, 9.86, 6.2], [-0.0, 3.35, 6.22], [-0.01, 5.72, 6.69], [1.26, 12.41, 7.13], [-0.02, 8.12, 7.33], [1.27, 1.69, 7.78], [1.26, 4.09, 8.26], [-0.02, 10.61, 8.22], [1.25, 6.5, 8.7], [1.24, 8.81, 9.4], [-0.09, 13.14, 9.09], [0.01, 2.52, 9.81], [-0.02, 5.03, 10.22], [1.24, 11.07, 10.38], [1.25, 7.0, 11.12], [1.36, 1.13, 11.58], [-0.02, 9.11, 11.53], [1.25, 3.62, 11.75], [-0.05, 11.88, 12.46], [-0.02, 5.54, 12.73], [1.26, 10.03, 13.36], [-0.02, 2.42, 13.45], [1.25, 7.55, 13.56], [1.24, 0.33, 13.94], [1.25, 4.43, 14.52], [-0.03, 11.49, 14.86], [-0.02, 8.96, 15.22], [-0.01, 6.42, 15.56], [1.25, 2.16, 15.58], [1.24, 13.0, 16.34], [-0.01, 3.99, 16.66], [1.25, 10.57, 16.77], [1.26, 8.13, 17.16], [-0.02, 1.51, 17.66], [1.26, 5.77, 17.76], [-0.02, 12.22, 18.32], [1.26, 3.27, 18.73], [-0.01, 9.84, 18.76], [0.0, 7.45, 19.19], [1.25, 0.76, 19.73], [0.0, 5.03, 19.83], [1.25, 11.54, 20.38], [1.26, 9.1, 20.76], [-0.0, 2.56, 20.8], [1.27, 6.68, 21.17], [1.26, 4.39, 21.89], [-0.01, 0.1, 21.97], [-0.0, 10.65, 22.34], [0.0, 8.15, 22.69], [1.26, 2.14, 22.93], [3.79, 8.72, 2.02], [2.53, 1.6, 2.28], [2.53, 4.1, 2.63], [2.52, 6.69, 3.0], [3.79, 10.97, 3.07], [3.78, 0.14, 3.79], [2.52, 9.14, 4.15], [3.79, 2.57, 4.21], [3.79, 5.01, 4.6], [2.52, 11.63, 5.12], [3.78, 7.36, 5.25], [2.52, 0.95, 5.76], [3.78, 9.87, 6.21], [2.53, 3.34, 6.22], [2.52, 5.71, 6.69], [3.77, 12.41, 7.17], [2.51, 8.12, 7.33], [3.77, 1.67, 7.82], [3.79, 4.09, 8.26], [2.5, 10.61, 8.26], [3.78, 6.5, 8.7], [3.77, 8.81, 9.39], [2.51, 13.11, 9.34], [2.54, 2.51, 9.83], [2.52, 5.03, 10.22], [3.78, 11.12, 10.38], [3.78, 7.01, 11.12], [3.85, 0.97, 11.44], [2.5, 9.12, 11.5], [3.78, 3.58, 11.74], [2.52, 12.02, 12.3], [2.52, 5.56, 12.74], [3.76, 10.08, 13.33], [2.51, 2.43, 13.45], [3.78, 7.58, 13.54], [3.76, 0.33, 13.88], [3.78, 4.41, 14.5], [2.5, 11.52, 14.82], [2.52, 8.98, 15.22], [2.52, 6.42, 15.55], [3.78, 2.15, 15.56], [3.77, 13.0, 16.31], [2.52, 3.99, 16.65], [3.78, 10.58, 16.76], [3.78, 8.14, 17.17], [2.52, 1.51, 17.65], [3.79, 5.77, 17.76], [2.52, 12.23, 18.32], [3.79, 3.28, 18.73], [2.52, 9.84, 18.77], [2.53, 7.45, 19.2], [3.78, 0.76, 19.73], [2.53, 5.03, 19.83], [3.78, 11.54, 20.38], [3.79, 9.1, 20.76], [2.52, 2.56, 20.8], [3.8, 6.68, 21.17], [3.79, 4.39, 21.89], [2.52, 0.1, 21.96], [2.52, 10.65, 22.34], [2.53, 8.15, 22.69], [3.79, 2.14, 22.94], [6.32, 8.72, 2.02], [5.06, 1.6, 2.28], [5.06, 4.1, 2.63], [5.05, 6.7, 3.0], [6.32, 10.97, 3.07], [6.32, 0.14, 3.8], [5.05, 9.14, 4.14], [6.32, 2.57, 4.22], [6.32, 5.01, 4.6], [5.04, 11.63, 5.12], [6.31, 7.36, 5.24], [5.03, 0.95, 5.76], [6.3, 9.86, 6.19], [5.05, 3.34, 6.22], [5.05, 5.72, 6.69], [6.28, 12.41, 7.11], [5.04, 8.12, 7.33], [6.29, 1.69, 7.78], [6.31, 4.09, 8.26], [5.04, 10.62, 8.26], [6.3, 6.5, 8.7], [6.3, 8.82, 9.4], [5.0, 13.09, 9.32], [5.07, 2.47, 9.83], [5.04, 5.02, 10.22], [6.3, 11.13, 10.37], [6.3, 7.0, 11.12], [6.38, 0.9, 11.41], [5.04, 9.14, 11.5], [6.31, 3.55, 11.73], [5.02, 12.0, 12.3], [5.04, 5.54, 12.73], [6.28, 10.02, 13.37], [5.05, 2.4, 13.42], [6.31, 7.54, 13.56], [6.29, 0.33, 13.9], [6.31, 4.42, 14.52], [5.03, 11.52, 14.82], [5.03, 8.98, 15.22], [5.04, 6.42, 15.55], [6.3, 2.16, 15.57], [6.3, 13.0, 16.32], [5.05, 3.98, 16.66], [6.3, 10.57, 16.77], [6.31, 8.13, 17.16], [5.04, 1.51, 17.65], [6.32, 5.77, 17.77], [5.04, 12.23, 18.32], [6.31, 3.27, 18.74], [5.04, 9.84, 18.77], [5.06, 7.45, 19.2], [6.31, 0.75, 19.74], [5.06, 5.03, 19.83], [6.31, 11.54, 20.38], [6.32, 9.1, 20.76], [5.05, 2.56, 20.8], [6.33, 6.68, 21.17], [6.32, 4.39, 21.89], [5.05, 0.1, 21.97], [5.06, 10.65, 22.34], [5.06, 8.15, 22.69], [6.32, 2.14, 22.94], [0.36, 12.78, 10.87]]}, "run_times": ["search for forms and paths on the learned potential PET-MAD, 11 runs (108 to 217 atoms): 1 to 606 s each on 8 vCPUs (AMD EPYC, AMD EPYC 9755, Intel Xeon).", "search for forms and paths on the learned potential PET-MAD (217 atoms): 5,267 s on 16 vCPUs (AMD EPYC 9755).", "force constants on the learned potential PET-MAD, from which DFT's optimiser starts, 7 runs (216 to 217 atoms): 110 to 287 s each on 8 vCPUs (AMD EPYC 9755).", "r²SCAN relaxations of forms, paths and saddles in the DFT code, 8 runs (216 to 217 atoms): 23 to 159 s each on one H100.", "r²SCAN single point, with a search for lower electronic states, in the DFT code, 17 runs (108 to 217 atoms): 39 to 124 s each on one H100.", "PBEsol stresses of the perfect crystal, for its lattice, in the DFT code (1 atoms): 4 s on 16 vCPUs (AMD EPYC).", "PBEsol single point, with a search for lower electronic states, in the DFT code, 10 runs (108 to 217 atoms): 23 to 42 s each on one H100.", "RPBE stresses of the perfect crystal, for its lattice, in the DFT code (1 atoms): 5 s on 16 vCPUs (AMD EPYC).", "RPBE single point, with a search for lower electronic states, in the DFT code, 10 runs (108 to 217 atoms): 25 to 46 s each on one H100.", "r²SCAN single point, with a search for lower electronic states, in the DFT code (216 atoms): 805 s on 32 vCPUs (AMD EPYC).", "r²SCAN relaxations of forms, paths and saddles in the DFT code, 5 runs (108 to 109 atoms): 190 to 2,265 s each on 8 vCPUs (AMD EPYC 9755).", "r²SCAN single point, with a search for lower electronic states, in the DFT code (108 atoms): 481 s on 16 vCPUs (AMD EPYC)."]}